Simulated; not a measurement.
{"formula": "Hf2TiGa", "space_group": "P4/mmm", "property": "Bader charges", "method": {"name": "r²SCAN, with Bader's analysis of the density", "program": "our DFT code", "known_error": "In our tests on over 100 crystals, our DFT code's and VASP's mean charges of an element differed by 0.01 e in the median, and by about 0.3 e at most, in perchlorates, where our DFT code's match a calculation with all the electrons."}, "notes": ["A Bader charge is not an oxidation state: in a salt it's usually smaller, and in an alloy it also counts how the atoms share the space.", "Our own script averages the atoms' charges, and gives any maximum of the density on a bond between two like atoms of a non-metal or metalloid to those atoms.", "Electrons between the atoms, as in an electride, count as an atom's unless the density has a maximum there.", "The values leave out spin–orbit coupling."], "caution": "The crystal's structure or ground state is in some doubt; see the notes after the results.", "values": {"mean_charges_e": {"Hf": 0.42, "Ti": 0.64, "Ga": -1.48}, "mean_basin_volumes_Å3": {"Hf": 18.8, "Ti": 13.9, "Ga": 22.7}}, "structure": {"cell": {"a": 4.246, "c": 4.122}, "sites": [["Hf", "2e", 0, 0.5, 0.5], ["Ti", "1a", 0, 0, 0], ["Ga", "1c", 0.5, 0.5, 0]], "relaxed_in": "r²SCAN", "starting_structure": "a calculated one from the Alexandria database"}, "ground_state": {"method": "r²SCAN", "program": "our DFT code", "energy_above_hull_meV_per_atom": 106, "magnetic_order": "antiferromagnetic"}, "notes_on_the_results": {"notes": ["The remaining notes are on the crystal's structure and ground state.", "Only some starts reach its moments, and DFT often gives such a metal moments that the real one lacks, so this one's may not be real."]}, "run_times": {"this_property": ["Our DFT code, r²SCAN single point with Bader charges (8 atoms, 1,408 k-points, spin-polarised): 57 s on 16 vCPUs (AMD EPYC)."]}}